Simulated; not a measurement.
{"formula": "Rb3Ta2NCl10", "space_group": "I4/mmm", "property": "Bader charges", "method": {"name": "r²SCAN+rVV10, with Bader's analysis of the density", "program": "our DFT code", "known_error": "In our tests on over 100 crystals, our DFT code's and VASP's mean charges of an element differed by 0.01 e in the median, and by about 0.3 e at most, in perchlorates, where our DFT code's match a calculation with all the electrons."}, "notes": ["Sites are numbered by element in the order of the structure's list, and are given only where an element's atoms differ by 0.05 e or more.", "A Bader charge is not an oxidation state: in a salt it's usually smaller, and in an alloy it also counts how the atoms share the space.", "Our own script averages the atoms' charges, and gives any maximum of the density on a bond between two like atoms of a non-metal or metalloid to those atoms.", "The values leave out spin–orbit coupling.", "The remaining notes are on the crystal's structure and ground state.", "The gap of a halide in r²SCAN+rVV10 is typically 25 to 35% too narrow, by our tests."], "structure": {"cell": {"a": 7.03, "c": 18.163}, "sites": [["Rb", "2a", 0, 0, 0], ["Rb", "4d", 0, 0.5, 0.25], ["Ta", "4e", 0, 0, 0.3979], ["N", "2b", 0, 0, 0.5], ["Cl", "4e", 0, 0, 0.2563], ["Cl", "16m", 0.2393, 0.2393, 0.3869]], "relaxed_in": "r²SCAN+rVV10", "starting_structure": "a calculated one, made by putting other elements into a structure from the Materials Project or the Crystallography Open Database and relaxing it with the learned potential PET-OMat"}, "values": {"mean_charges_e": {"Rb": 0.89, "Ta": 2.62, "N": -1.28, "Cl": -0.66}, "charges_of_unlike_sites_e": {"Cl1": -0.74, "Cl2": -0.64}, "mean_basin_volumes_Å3": {"Rb": 27.2, "Ta": 10.8, "N": 17.3, "Cl": 31.1}}, "ground_state": {"method": "r²SCAN+rVV10", "program": "our DFT code", "energy_above_hull_meV_per_atom": 0, "magnetic_order": "none"}, "notes_on_the_results": {"notes": ["The basins leave out 4% of the cell, where the density is under 0.001 electrons per bohr³."]}, "run_times": {"this_property": ["Our DFT code, r²SCAN+rVV10 single point with Bader charges (16 atoms, 100 k-points): 40 s on 4 vCPUs (AMD EPYC)."]}}